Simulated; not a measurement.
{"formula": "La2Ir5P2", "space_group": "P4/mmm", "property": "Bader charges", "method": {"name": "r²SCAN, with Bader's analysis of the density", "program": "our DFT code", "known_error": "In our tests on over 100 crystals, our DFT code's and VASP's mean charges of an element differed by 0.01 e in the median, and by about 0.3 e at most, in perchlorates, where our DFT code's match a calculation with all the electrons."}, "notes": ["Sites are numbered by element in the order of the structure's list, and are given only where an element's atoms differ by 0.05 e or more.", "A Bader charge is not an oxidation state: in a salt it's usually smaller, and in an alloy it also counts how the atoms share the space.", "Our own script averages the atoms' charges, and gives any maximum of the density on a bond between two like atoms of a non-metal or metalloid to those atoms.", "Electrons between the atoms, as in an electride, count as an atom's unless the density has a maximum there.", "The values leave out spin–orbit coupling."], "values": {"mean_charges_e": {"La": 1.59, "Ir": -0.58, "P": -0.15}, "charges_of_unlike_sites_e": {"La1": 1.48, "La2": 1.7, "Ir1": -0.63, "Ir2": -0.56}, "mean_basin_volumes_Å3": {"La": 17.8, "Ir": 18.8, "P": 14.2}}, "structure": {"cell": {"a": 4.149, "c": 9.173}, "sites": [["La", "1a", 0, 0, 0], ["La", "1b", 0, 0, 0.5], ["Ir", "1c", 0.5, 0.5, 0], ["Ir", "4i", 0, 0.5, 0.2395], ["P", "2h", 0.5, 0.5, 0.3502]], "relaxed_in": "r²SCAN", "starting_structure": "a calculated one from the Alexandria database"}, "ground_state": {"method": "r²SCAN", "program": "our DFT code", "energy_above_hull_meV_per_atom": 143, "magnetic_order": "none"}, "run_times": {"this_property": ["Our DFT code, r²SCAN single point with Bader charges (9 atoms, 576 k-points): 46 s on 4 vCPUs (Intel Xeon)."]}}